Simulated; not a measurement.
{"formula": "Y3TiGa12", "space_group": "P4/mmm", "property": "plasma frequency and Fermi velocity", "method": {"name": "r²SCAN", "program": "The DFT code and BoltzTraP2 26.3.1", "known_error": "In our tests on 28 metals, its plasma frequencies missed the measured ones by 13% in the median and were mostly too high, most of all in the magnets Fe and FeSn, at 1.7 and 2.6 times the measured."}, "notes": ["BoltzTraP2 interpolated the bands from 3168 irreducible k-points. The sums over the Fermi surface are at 300 K, without spin–orbit coupling. The plasma frequency is Drude's, unscreened. All electrons are taken to have one mean free path λ, which isn't calculated. Correlations that make electrons heavier are left out."], "structure": {"cell": {"a": 4.177, "c": 16.687}, "sites": [["Y", "1a", 0, 0, 0], ["Y", "2g", 0, 0, 0.2598], ["Ti", "1b", 0, 0, 0.5], ["Ga", "1c", 0.5, 0.5, 0], ["Ga", "1d", 0.5, 0.5, 0.5], ["Ga", "2h", 0.5, 0.5, 0.253], ["Ga", "4i", 0, 0.5, 0.1293], ["Ga", "4i", 0, 0.5, 0.3877]], "relaxed_in": "r²SCAN", "starting_structure": "a calculated one from the Alexandria database"}, "values": {"plasma_frequency_eV": 5.23, "rms_fermi_velocity_1e5_m_per_s": 7.22, "resistivity_times_mean_free_path_1e-16_ohm_m2": 14.4, "lowest_plasma_frequency_eV": 4.76, "highest_plasma_frequency_eV": 5.45, "resistivity_times_mean_free_path_along_best_axis_1e-16_ohm_m2": 13.3, "resistivity_times_mean_free_path_along_worst_axis_1e-16_ohm_m2": 17.3}, "ground_state": {"method": "r²SCAN", "program": "dft", "energy_above_hull_meV_per_atom": 62, "magnetic_order": "none"}, "notes_on_the_results": {"notes": ["The plasma frequency is 5.45 eV in the ab plane and 4.76 along c, with a root mean square of 5.23. On their own k-mesh, these sums have 0.37 states per eV and atom at the Fermi level.", "The resistivity times λ is 13.3 × 10⁻¹⁶ Ω m² in the ab plane and 17.3 along c, with a harmonic mean of 14.4."]}, "run_times": {"this_property": ["r²SCAN single point with band energies, 12 runs (16 atoms, 196 k-points): from 10 s (bands at 40 k-points) to 1.8 min (bands at 320 k-points) on 16 vCPUs, summing to 8.8 min.", "BoltzTraP2, band interpolation and Boltzmann transport, 5 runs (16 atoms, 8 bands): from 5 s (40 irreducible k-points) to 15 s (1,224 irreducible k-points) on 4 vCPUs (Intel Xeon), summing to 46 s.", "BoltzTraP2, band interpolation and Boltzmann transport (16 atoms, 8 bands, 3,168 irreducible k-points): 57 s on 32 vCPUs (AMD EPYC).", "Together these used 2.9 vCPU-hours."]}}